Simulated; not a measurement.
{"formula": "LaAuSb", "space_group": "P6_3/mmc", "property": "phonon-limited electrical resistivity", "method": {"name": "An attempt at harmonic phonons and their coupling to the electrons by linear response in r²SCAN, without spin–orbit coupling, and then at the Boltzmann equation, whose result our own script scales to the converged plasma energy", "program": "dft", "known_error": "In our tests it gave 0.35 to 1.6 times the measured resistivities of 37 compounds, and typically 0.85 times. Those runs had passed the checks that this one failed."}, "notes": ["Spin–orbit coupling is left out, which may matter with Au.", "The second relaxation and the linear response have no dispersion forces."], "caution": "Some of these results are doubtful; see the notes after them.", "structure": {"cell": {"a": 4.662, "c": 16.991}, "sites": [["La", "2a", 0, 0, 0], ["La", "2b", 0, 0, 0.25], ["Au", "4f", "1/3", "2/3", 0.1611], ["Sb", "4f", "1/3", "2/3", 0.6115]], "relaxed_in": "r²SCAN+rVV10", "starting_structure": "a measured one from the Crystallography Open Database"}, "values": {"resistivity_300K_microohm_cm": null}, "ground_state": {"method": "r²SCAN+rVV10", "program": "dft", "energy_above_hull_meV_per_atom": 4, "magnetic_order": "none"}, "notes_on_the_results": {"notes": ["No value is given. It is a semimetal or a poor metal, with a plasma energy of 0.8 eV in r²SCAN, whose few carriers depend too much on the functional and the mesh.", "Its Fermi surface has features that are too fine for the mesh. The run's numbers follow all the same. They may be far off.", "The DFT code relaxed the crystal again in r²SCAN, where its volume is 1.8% larger. Linear response gave its harmonic phonons and their coupling to the electrons, on a mesh that stands for a supercell 14 Å wide. The electrons' smearing of 0.4 eV, with which the phonons were calculated, can hide a weak charge-density wave. For the sums over the Fermi surface, the phonons and their coupling were interpolated onto a much denser mesh.", "By the Boltzmann equation, phonons give a perfect crystal 49.7 μΩ cm at 300 K, as the inverse of its mean conductivity. It is 40.9 in the plane of a and b, and 87.4 along c.", "Carriers, in r²SCAN: a plasma energy of 0.78 eV, 0.04 states per eV per atom at the Fermi level, and a root mean square speed of 0.42 × 10⁶ m/s. The plasma energy is a root mean square over directions. It is 0.868 in the plane of a and b, and 0.578 along c.", "Scattering: λ = 0.02, and λ_tr = 0.02 with each collision counted by how much it turns the current. Half of λ_tr comes from phonons under 9.8 meV. The lifetime, by Drude's formula, is 160 fs.", "In μΩ cm, the resistivity is 1207 λ_tr over the square of the plasma energy in eV, times 0.98 for how fully 300 K excites the phonons, and times 1.25 for the rest: the current favours the states that scatter least, and the bands change within kT of the Fermi level. With only the temperature and the phonons' excitation changed, as in Ziman's formula, it rises by 0.345% per K at 300 K, and falls to 10.2 μΩ cm at 77 K, where that formula errs high. Half of the resistivity at 77 K comes from phonons under 9.6 meV.", "The mean free path, weighted by the current, is 69.7 nm. A square wire 8 nm wide along the best of three directions at right angles would have 305 μΩ cm, if its walls scatter every electron diffusely. Wires in other directions may differ: in our two tests on cubic metals, they gave up to 7% more in NiAl, and about twice as much in ReO₃.", "By Drude's formula, the resistivity is scaled from the plasma energy on the Fermi surface's mesh to the converged one. The mean free path isn't scaled, and its change with the mesh isn't given. With an eighth of the points on the mesh for the Fermi surface, the resistivity comes out 40% higher, and changes by up to 41% along single directions, and the wire's differs by 21%. The density of states on the mesh for the Fermi surface is 48% below the converged one, so λ is probably about as much too low. The figure that is given for the states at the Fermi level is the converged one, and not the mesh's. The phonons' own mesh wasn't refined. The phonons were calculated directly at none of the wavevectors that would double the primitive cell, so an instability there could be missed. The usual correction of the interpolated phonons, from a finer mesh of k-points, couldn't be had, so they are interpolated plainly, which can put λ a fifth or more off."]}, "run_times": {"this_property": ["r²SCAN single point, 3 runs (12 atoms): from 12 s (50 k-points) to 20 s (256 k-points) on 4 vCPUs (AMD EPYC), summing to 51 s.", "r²SCAN relaxation (12 atoms, 98 k-points, 5 steps): 24 s on 4 vCPUs (AMD EPYC).", "r²SCAN DFPT electron–phonon coupling with its ground state, Boltzmann resistivity and Eliashberg equations (12 atoms, 72 k-points, 9-point q-mesh, 1,944-point fine k- and q-mesh): 33 min on 60 vCPUs (Intel Xeon).", "Together these used 33 vCPU-hours."]}}